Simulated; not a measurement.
{"property": "XPS core-level shifts at a defect", "host": "hafnon, HfSiO₄", "formula": "HfSiO4", "space_group": "I4_1/amd", "defect": "a vacancy of Si next to an interstitial H", "symbol": "v_Si–H_i(-3)", "charge": -3, "series": ["Core-level shifts of the host's atoms around an interstitial guest next to a vacancy of Si in hafnon, HfSiO₄"], "method": "Every value is calculated by DFT, and not measured, in the plane-wave PAW program VASP 6.6.1. The cell has 180 sites, on a lattice from r²SCAN in our DFT code, with one mean-value k-point, a cutoff of 410 eV and the PAW files H, Hf_sv_GW, O and Si_GW. The start is the lowest state of this charge in an earlier search of many sites, shapes and spins, in r²SCAN and HSE06. Its relaxation is in the meta-GGA r²SCAN, as a closed shell. That state's bonds, charges and core levels are used to choose at most three atoms, within 5.5 Å of the defect. On that structure, r²SCAN, the screened hybrid HSE06 and the GGA PBEsol give each one's binding energy as the difference of two total energies (ΔSCF), without and with a whole core hole. Its electron leaves the cell, the valence electrons relax, and the atoms and the other core electrons are held. The hole has no spin, and there is no spin–orbit coupling. Such an energy holds a constant of the PAW file, so only its shift is given, from a reference in the same supercell. Our own code aligns each cell with the perfect one by its far atoms' core levels, and takes out the potential of a charged defect's images, as Kumagai and Oba's point charges (Phys. Rev. B 89, 195205) in the crystal's calculated static permittivity. Bader charges are from critic2, with the smooth valence density summed in the whole density's basins, so they can differ from all-electron ones. The warm-ups start from neutral atoms' density, which in a charged cell draws a harmless warning from VASP's mixer (BRMIX).", "definitions": "A positive shift is to a higher binding energy. It's that between two peaks of one sample, with one Fermi level, in the limit of few defects. A defect that moves the Fermi level also moves all the peaks together, which isn't counted. A charged defect's own potential is counted, with no screening by free carriers or by a nearby defect of the other sign. The initial-state part is from the Kohn–Sham core level in the ground state, and the screening part is the rest, which is negative where the electrons screen the hole better than at the reference. The final state is the one that an SCF with a closed shell reached, and there are no satellites, widths or intensities. Few atoms lie beside a dilute defect, so a shift doesn't show that its peak could be seen. A small v is a vacancy.", "lab_check": "This method missed its lab check, whose mark was a mean miss of 25%. On 36 shifts of a host's atom with one or two known bonds changed, r²SCAN's mean miss was 0.63 eV, or 56% of the measured shifts' mean size (59% in HSE06 and 52% in PBEsol). Of the 34 that were measured at 0.3 eV or more, it gave 33 the right sign and 1 almost no shift, but it gave the smaller shift of Si–H in silicon the wrong sign. All are lines of O, C, Si, Ge or As, so no metal's line was checked, and none was measured at a lone defect in a bulk crystal. They are of the same bond at a surface, at an interface or in a film, where its strain, screening and charge differ. Our shift was too large in 13 of the 14 where our defect was charged (mostly O–H), and too small in 15 of the 22 where it was neutral. On 6 shifts between two forms of a guest, mostly in heavily doped or implanted samples, r²SCAN's mean miss was 2.55 eV (89%), with every sign right. Most of that miss is from two shifts in SiO₂ between forms of opposite charge, which it made about 2.5 times too large.", "known_error": "In our tests in r²SCAN, a cell about twice as large moved 35 shifts at 16 charged defects by a mean 0.02 eV (1.5% of their mean size) and at most 0.08, and 12 shifts at 6 neutral ones by a mean 0.04 eV (6%) and at most 0.15, at a deep defect in silicon. A cutoff of 600 eV with harder PAW files for the light elements moved 20 shifts by a mean 0.01 eV (0.7%). Like atoms' core levels in the perfect cells differ by up to 0.04 eV, and mostly by under 0.01, so a shift of under 0.1 eV means little. Searching 61 defects again, with three times the random moves, found a lower state at 7 of their 183 stable charges (4%).", "notes": ["H has no core level.", "In our tests on a few gas molecules, this PAW file for Hf, with its frozen core, made Hf 4f shifts from the HfO₂ molecule's line about 0.3 eV (19%) larger than all-electron ΔSCF's in PySCF."], "lines": [{"line": "O 1s", "atom": "O2", "which": "an O that is bonded to H, and is on or near a site of its own, 1.0 Å from the nearest part of the defect", "neighbours_in_r²SCAN": "1 H at 0.98 Å and 2 Hf at 2.04 to 2.16 Å", "Bader_charge_in_r²SCAN_e": -1.33, "against": "the line of O in the perfect crystal", "shift_eV": {"r²SCAN": -1.19, "HSE06": -1.22, "PBEsol": -1.19}, "agreement_between_methods": "The three methods agree on the sign. They span 0.03 eV, or 3% of their mean size.", "parts_in_r²SCAN_eV": {"initial_state": -1.29, "screening": 0.1}, "alignment_and_images_included_in_r²SCAN_eV": -0.89, "reference_sites_in_r²SCAN": [{"neighbours": "1 Si at 1.62 Å and 2 Hf at 2.12 to 2.26 Å", "Bader_charge_e": -1.48}]}, {"line": "O 1s", "atom": "O4", "which": "of the O at and around the defect, the one with the largest initial-state shift, which is on or near a site of its own, 1.7 Å from the nearest part of the defect", "neighbours_in_r²SCAN": "2 Hf at 1.92 to 2.01 Å", "Bader_charge_in_r²SCAN_e": -1.2, "against": "the line of O in the perfect crystal", "shift_eV": {"r²SCAN": -3.25, "HSE06": -3.3, "PBEsol": -3.09}, "agreement_between_methods": "The three methods agree on the sign. They span 0.21 eV, or 7% of their mean size.", "parts_in_r²SCAN_eV": {"initial_state": -2.68, "screening": -0.57}, "alignment_and_images_included_in_r²SCAN_eV": -0.88, "reference_sites_in_r²SCAN": [{"neighbours": "1 Si at 1.62 Å and 2 Hf at 2.12 to 2.26 Å", "Bader_charge_e": -1.48}]}, {"line": "Hf 4f", "atom": "Hf7", "which": "of the Hf at and around the defect, the one with the largest initial-state shift, which is on or near a site of its own, 2.7 Å from the nearest part of the defect", "neighbours_in_r²SCAN": "8 O at 2.01 to 2.59 Å", "Bader_charge_in_r²SCAN_e": 2.69, "against": "the line of Hf in the perfect crystal", "shift_eV": {"r²SCAN": -1.7, "HSE06": -1.73, "PBEsol": -1.61}, "agreement_between_methods": "The three methods agree on the sign. They span 0.12 eV, or 7% of their mean size.", "parts_in_r²SCAN_eV": {"initial_state": -1.7, "screening": 0.0}, "alignment_and_images_included_in_r²SCAN_eV": -0.86, "reference_sites_in_r²SCAN": [{"neighbours": "8 O at 2.12 to 2.26 Å", "Bader_charge_e": 2.74}]}], "structure_in_r²SCAN": {"shape": "One H lies between the sites, with 1 O at 0.98 Å. A 4-fold site of Si is empty, 0.80 Å from the H.", "largest_force_eV_per_Å": 0.03, "nearest_and_most_shifted_atoms": {"columns": "atom, x, y and z (Å from the defect's middle), Bader charge (e), and initial-state shift (eV; Hf 4f, O 1s and Si 2p) from its own site in the perfect crystal, or for one of the defect's own atoms from its reference", "rows": ["H1 -0.012 -0.373 0.142 +0.71 –", "O2 0.007 -0.886 0.983 -1.33 -1.29", "O3 -1.269 0.303 -1.278 -1.20 -2.66", "O4 1.301 0.312 -1.282 -1.20 -2.68", "O5 0.012 1.649 1.087 -1.18 -2.66", "Hf6 0.014 0.448 2.681 +2.71 -1.43", "Hf7 0.017 0.361 -2.827 +2.69 -1.70", "Hf8 0.012 -2.888 1.367 +2.71 -0.94", "O9 -1.209 -2.940 -0.553 -1.48 -0.74", "O10 1.230 -2.937 -0.551 -1.48 -0.73", "Si11 0.011 -2.937 -1.622 +3.19 -0.77", "O12 0.012 -1.762 -2.732 -1.49 -0.91", "O13 -2.096 0.366 2.449 -1.48 -0.89", "O14 2.125 0.360 2.448 -1.48 -0.89", "O15 0.018 2.483 -2.718 -1.49 -0.90", "O16 -3.304 -0.860 0.290 -1.49 -0.87", "Hf17 -3.154 0.371 -1.659 +2.66 -1.53", "Hf18 3.186 0.371 -1.660 +2.66 -1.55", "Hf19 0.017 3.545 1.383 +2.67 -1.50"]}, "primitive_cell_Å": ["3.2906 3.2906 2.9854", "-3.2906 -3.2906 2.9854", "3.2906 -3.2906 -2.9854"], "supercell_matrix": [[3, 1, 1], [-1, 0, 2], [-2, -3, -2]], "nearest_image_Å": 13.7}, "run_times": ["r²SCAN relaxation in VASP, with core levels and a triplet's single point (180 atoms): 1,937 s on 16 vCPUs (AMD EPYC).", "r²SCAN relaxation of the perfect cell in VASP, with core levels (180 atoms): 632 s on 16 vCPUs (AMD EPYC).", "r²SCAN single point in VASP, and its Bader charges in critic2, 2 runs (180 atoms): 389 to 531 s each on 16 vCPUs (AMD EPYC, Intel Xeon).", "r²SCAN single points without a core hole and with each, in VASP, from a semilocal warm-up, 3 runs (180 atoms): 908 to 2,873 s each on 16 vCPUs (AMD EPYC).", "HSE06 single point without a core hole, in VASP, from a semilocal warm-up, 2 runs (180 atoms): 1,942 to 2,858 s each on 16 vCPUs (AMD EPYC).", "HSE06 single point with a core hole, in VASP, from a semilocal warm-up, 5 runs (180 atoms): 1,829 to 2,516 s each on 16 vCPUs (AMD EPYC, Intel Xeon).", "PBEsol single points without a core hole and with each, in VASP, from a semilocal warm-up, 3 runs (180 atoms): 298 to 894 s each on 16 vCPUs (AMD EPYC).", "PBEsol single point without a core hole, in VASP, from a semilocal warm-up (180 atoms): 259 s on 16 vCPUs (AMD EPYC)."]}